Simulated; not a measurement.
{"formula": "KPt2S3", "space_group": "R-3m", "property": "point defect", "of": {"defect": "S vacancy"}, "method": {"name": "r²SCAN supercell at one k-point, searched from several starting structures in PBEsol, corrected for its size, and set against HSE06's band edges", "program": "VASP 6.6.1, with our DFT code for the band edges and the permittivity, and pydefect 0.10.1 for the correction", "known_error": "Seven anion vacancies' levels were 0.6 eV from measured ones on average; formation energies were 0.5 eV off for Schottky and Frenkel pairs, nearly all in halides, and a like calculation of neutral oxygen vacancies was 0.8 eV off."}, "notes": ["Charges from +4 to −2 were calculated, in a supercell of 48 atoms whose images lie 10.4 Å apart. There, at one mean-value k-point, away from Γ, VASP relaxed 21 defect structures with PBEsol, and then, with r²SCAN, the best at each charge that the defect held. A relaxation stops, often at its first step in the second functional, once it is predicted to gain under 4 meV more in the first or 8 meV in the second, and that gain is counted. One that runs out of steps may have up to 50 meV left. The size correction (after Kumagai and Oba) uses a static permittivity of 5.4 to 13.2 by axis.", "The remaining notes are on the crystal's structure and ground state.", "The gap in r²SCAN is typically 20 to 30% too narrow, by our tests."], "caution": "Some of these results are doubtful; see the notes after them.", "structure": {"cell": {"a": 7.087, "c": 19.208}, "sites": [["K", "6c", 0, 0, 0.194], ["Pt", "3a", 0, 0, 0], ["Pt", "9e", 0.5, 0, 0], ["S", "18h", 0.1704, 0.8296, 0.0613]], "relaxed_in": "r²SCAN", "starting_structure": "a measured one from the Crystallography Open Database"}, "values": {"host_band_gap_eV": 2.12, "stable_charges": [2, 1, 0, -1], "transition_levels": [{"charges": "+2/+1", "above_valence_band_eV": 0.21, "below_conduction_band_eV": 1.9}, {"charges": "+1/0", "above_valence_band_eV": 0.53, "below_conduction_band_eV": 1.59}, {"charges": "0/-1", "above_valence_band_eV": 1.85, "below_conduction_band_eV": 0.26}], "formation_energy_with_fermi_level_at_valence_band_top_eV": {"+2": 1.13, "+1": 1.35, "0": 1.87, "-1": 3.73, "-2": 5.93}, "formation_energy_with_fermi_level_in_mid_gap_eV": 1.87, "growth_for_these_energies": {"favours_the_defect": "most", "chemical_potentials_from_elements_at_0_K_eV": {"S": -0.85}, "in_equilibrium_with": ["solid K₂Pt₅S₆ (structure by analogy)", "solid K₂PtS₂ from the Materials Project"]}, "opposite_growth": {"chemical_potentials_from_elements_at_0_K_eV": {"S": -0.09}, "in_equilibrium_with": ["solid PtS₂ from the Materials Project", "solid KS₂ (structure by analogy)"], "adds_to_formation_energy_eV": 0.76}, "unpaired_electrons": {"+2": 0, "+1": 1, "0": 0, "-1": 1}, "capture_of_a_carrier": {"charge_before": 1, "captures": "electron", "zero_phonon_line_eV": 1.59, "relaxation_energy_eV": 0.26, "mean_phonon_energy_meV": 21, "huang_rhys_factor": 12.1, "classical_barrier_to_nonradiative_capture_eV": 1.7, "emission_peak_if_radiative_eV": 1.33, "emission_width_at_300_K_eV": 0.28}}, "ground_state": {"method": "r²SCAN", "program": "our DFT code", "energy_above_hull_meV_per_atom": 0, "magnetic_order": "none"}, "notes_on_the_results": {"notes": ["Aligned by the mean electrostatic potential, HSE06's valence-band top lies 0.47 eV below r²SCAN's, and its conduction-band bottom 0.25 eV above r²SCAN's, whose gap is 1.40 eV with the supercell's settings. These values leave out spin–orbit coupling, which narrows the ground state's gap by 0.10 eV. Unless it is said below, a deep level stays put while those edges move, so its depth changes by that edge's shift.", "At a charge of 0, its 3 nearest Pt (at first 2.34 to 2.40 Å away) move about 0.15 Å inwards. At a charge of −1, with one unpaired electron and 60% of the atoms' spin on one Pt and one S, its 3 nearest Pt (at first 2.34 to 2.40 Å away) move about 0.15 Å inwards. At a charge of +1, with one unpaired electron and 48% of the atoms' spin on two Pt and one S, its 3 nearest Pt (at first 2.34 to 2.40 Å away) move about 0.1 Å inwards. At a charge of +2, its 3 nearest Pt (at first 2.34 to 2.40 Å away) move about 0.1 Å inwards.", "At a charge of +1 the defect can capture an electron from the conduction-band bottom, which frees 1.59 eV. The atoms then move, by 4.0 amu^½ Å in mass-weighted distance, and give 0.26 eV to phonons, so the emission peaks at 1.33 eV. Of that relaxation, 0.06 eV is the correction for the cell's size, mostly for the ions' polarisation beyond it. The motion and its forces are only those within the cell. By the forces that set off that motion, the phonons' mean energy is 21 meV, and so the Huang–Rhys factor is 12. That makes the band 0.18 eV wide at half its height in the cold, and 0.28 eV at 300 K. The two states' parabolas cross 1.7 eV up, which is the classical barrier to capture without light. Any error in HSE06's gap passes into these energies. Stiff modes rule the phonons' mean energy, so the Huang–Rhys factor is a lower bound. In our tests in GaN, this method's emission peaks were 0.15 to 0.9 eV too low.", "That near the valence-band top, and at so high a charge, (+2/+1) may not lie in the gap at all, given the error of the correction for the cell's size.", "These numbers aren't settled, and are only for information. With the Fermi level at the valence-band top, the formation energy came out at 2.19 eV at a charge of +3.", "The level (+2/+1) lies inside r²SCAN's own valence band, and would leave the gap if it moved with that edge to HSE06's."]}, "run_times": {"this_property": ["Our DFT code, r²SCAN single point (12 atoms, 50 k-points): 4 s on 4 vCPUs (Intel Xeon 6975P-C).", "Our DFT code, HSE06 single point (12 atoms, 4×4×4 k-mesh): 22 s on 16 vCPUs (AMD EPYC).", "Our DFT code, r²SCAN single point with band energies (12 atoms, 4×4×4 k-mesh, bands at 4 k-points): 9 s on 4 vCPUs (Intel Xeon).", "Our DFT code, r²SCAN DFPT Γ-point phonons, permittivity and Born charges with their ground state (12 atoms, 108 k-points, further k-points of its own for the field's response): 56 s on 16 vCPUs (AMD EPYC).", "pydefect, finite-size charge corrections, 24 runs: 2 to 3 s each on 4 vCPUs (Intel Xeon), summing to 52 s.", "Its runs, timed or not, include those on the perfect crystal, and any on an element, but not those behind its hull of competing phases."]}}